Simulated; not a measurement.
{"formula": "Sr2Ag4Ga3Sn", "space_group": "P-4m2", "property": "plasma frequency and Fermi velocity", "method": {"name": "r²SCAN", "program": "The DFT code and BoltzTraP2 26.3.1", "known_error": "In our tests on 28 metals, its plasma frequencies missed the measured ones by 13% in the median and were mostly too high, most of all in the magnets Fe and FeSn, at 1.7 and 2.6 times the measured."}, "notes": ["BoltzTraP2 interpolated the bands from 234 irreducible k-points. The sums over the Fermi surface are at 300 K, without spin–orbit coupling. The plasma frequency is Drude's, unscreened. All electrons are taken to have one mean free path λ, which isn't calculated. Correlations that make electrons heavier are left out."], "structure": {"cell": {"a": 4.544, "c": 10.991}, "sites": [["Sr", "2g", 0, 0.5, 0.2436], ["Ag", "1a", 0, 0, 0], ["Ag", "1b", 0.5, 0.5, 0], ["Ag", "2g", 0, 0.5, 0.6458], ["Ga", "1c", 0.5, 0.5, 0.5], ["Ga", "2g", 0, 0.5, 0.8808], ["Sn", "1d", 0, 0, 0.5]], "relaxed_in": "r²SCAN", "starting_structure": "a calculated one from the Alexandria database"}, "values": {"plasma_frequency_eV": 4.92, "rms_fermi_velocity_1e5_m_per_s": 7.01, "resistivity_times_mean_free_path_1e-16_ohm_m2": 15.2, "lowest_plasma_frequency_eV": 2.03, "highest_plasma_frequency_eV": 5.86, "resistivity_times_mean_free_path_along_best_axis_1e-16_ohm_m2": 10.8, "resistivity_times_mean_free_path_along_worst_axis_1e-16_ohm_m2": 74.2}, "ground_state": {"method": "r²SCAN", "program": "dft", "energy_above_hull_meV_per_atom": 68, "magnetic_order": "none"}, "notes_on_the_results": {"notes": ["The plasma frequency is 5.86 eV in the ab plane and 2.03 along c, with a root mean square of 4.92. On their own k-mesh, these sums have 0.43 states per eV and atom at the Fermi level.", "The resistivity times λ is 10.8 × 10⁻¹⁶ Ω m² in the ab plane and 74.2 along c, with a harmonic mean of 15.2."]}, "run_times": {"this_property": ["r²SCAN single point with band energies (10 atoms, 196 k-points, bands at 42 k-points): 30 s on 4 vCPUs (AMD EPYC).", "r²SCAN single point with band energies, 4 runs (10 atoms, 196 k-points): from 16 s (bands at 105 k-points) to 30 s (bands at 320 k-points) on 16 vCPUs (AMD EPYC), summing to 87 s.", "BoltzTraP2, band interpolation and Boltzmann transport, 3 runs (10 atoms, 7 bands): from 5 s (42 irreducible k-points) to 8 s (234 irreducible k-points) on 4 vCPUs (AMD EPYC), summing to 19 s.", "Together these used 26 vCPU-minutes."]}}